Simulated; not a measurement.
{"formula": "Ca3Ag3SiP2", "space_group": "P-62m", "property": "orbital make-up of the electronic states", "method": {"name": "r²SCAN, with Löwdin's projections of the states", "program": "our DFT code", "known_error": "In our tests on 61 crystals, our DFT code and VASP agreed within 0.05 eV on a centre and 1 point on a share nine times in ten, but another choice of orbitals often changes a share by 10 to 60% of itself, and typically moves a centre by 0.1 eV, or by 0.3 for an early metal's d and 0.7 for a metal's p."}, "notes": ["Our DFT code projects the states on free atoms' orbitals, made orthogonal by Löwdin's method, and our own script averages over energy, so counts and shares are approximate.", "A shell's centre is the mean energy of the middle 80% of its filled states, over all its element's atoms, and its marks are the means around their 10% and 90% points. Its count includes its share of the bonds, so a formally empty shell has one too.", "Energies are from the Fermi level, and states are counted down to −12 eV, or −17 for Si 3p and P 3p. A shell may have gaps between its marks, so its centre is a mean and needn't be a level. Weight in a distant band can pull a mark far out, and the centre too.", "Densities of states are of both spins, and are converged to about 5%, except beside narrow peaks and in dips. Those at the Fermi level are averaged over about 0.1 eV, so beside a steep edge they take in its tail.", "The rest of the states lies in shells that aren't named, such as most elements' outer s, or in no orbital, as between the atoms. Most metals' empty p shells aren't projected on, so their neighbours' counts and shares take in part of that weight.", "The empty d shell of Ca is projected on for the shares, and not for the counts.", "The d shell of Ca is wide enough to take in part of the neighbours' states, so its weight at the Fermi level can be too high."], "values": {"filled_shells": {"Ag 4d": {"electrons_per_atom": 9.8, "centre_eV": -4.86, "lower_mark_eV": -5.6, "upper_mark_eV": -3.7}, "Si 3p": {"electrons_per_atom": 3.8, "centre_eV": -2.23, "lower_mark_eV": -5.6, "upper_mark_eV": -0.3}, "P 3p": {"electrons_per_atom": 4.7, "centre_eV": -2.25, "lower_mark_eV": -4.8, "upper_mark_eV": -0.8}}, "states_at_the_fermi_level_per_eV_per_atom": 0.23, "mean_states_per_eV_per_atom_in_ranges_from_the_fermi_level": {"−1.5 to 0 eV": 0.52, "−0.3 to 0 eV": 0.3, "0 to 0.3 eV": 0.17, "0 to 1.5 eV": 0.074}, "shares_at_the_fermi_level_percent": {"Si 3p": 36, "P 3p": 23, "Ca 3d": 18, "Ag 4d": 14, "the rest": 8}, "states_at_the_fermi_level_per_eV_per_atom_of_its_element": {"Ca 3d": 0.13, "Ag 4d": 0.096, "Si 3p": 0.74, "P 3p": 0.24}}, "structure": {"cell": {"a": 7.112, "c": 4.112}, "sites": [["Ca", "3f", 0.4259, 0, 0], ["Ag", "3g", 0.7569, 0, 0.5], ["Si", "1a", 0, 0, 0], ["P", "2d", "1/3", "2/3", 0.5]], "relaxed_in": "r²SCAN", "starting_structure": "a calculated one, made by putting other elements into a structure from the Materials Project or the Crystallography Open Database and relaxing it with the learned potential PET-OMat"}, "ground_state": {"method": "r²SCAN", "program": "our DFT code", "energy_above_hull_meV_per_atom": 22, "magnetic_order": "none"}, "notes_on_the_results": {"notes": ["Within 1.5 eV of the Fermi level the density of states, per eV and atom and averaged over about 0.1 eV, is highest (0.80) at −1.10 eV. It stays above half of that from −2.63 to −0.58 eV, which reaches beyond those 1.5 eV. Within 1.5 eV of the Fermi level it is lowest (0.008) at +1.45 eV."]}, "run_times": {"this_property": ["Our DFT code, r²SCAN single point with density of states, 2 runs (9 atoms, 324 k-points, 1,936-point k-mesh for the density of states): 18 to 22 s each on 16 vCPUs (AMD EPYC).", "Of these, the runs added for the analysis of the shells (methods run: r²SCAN) used 5.9 vCPU-minutes.", "Of these, the runs added for the analysis of the Fermi level (methods run: r²SCAN) used 4.8 vCPU-minutes.", "A calculation may also rest on runs that weren't added for it."]}}